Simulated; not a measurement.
{"formula": "Ti2O3", "space_group": "R-3c", "property": "surface energy and work function", "of": {"face": "(0 1 -1 2)", "termination": "O, with Ti at 0.47 Å beneath it as cut"}, "method": {"name": "r²SCAN on a slab", "program": "dft", "known_error": "In our r²SCAN tests, work functions were 0.2 eV too low on average and up to 0.7 (37 faces of 16 crystals), and five elements' mean surface energies within 21% of measurement; compounds' are untested."}, "notes": ["The surface stress is rough: in our test on one face of a metal, it went from 0.8 to 1.9 N/m with the mesh and the thickness.", "The cut breaks 14.4 Ti–O (2.01 Å) bonds per nm², for the two new faces together.", "The slab's atoms weren't shaken in DFT, so any distortion that orders the orbitals at the face may have been missed. In our tests with a U on six faces whose ions have a choice of orbitals, shaking lowered two surface energies, by 12 and 23%.", "The slab is bare and stoichiometric. A learned potential (PET-OMat) chose its cut and starting positions, from which r²SCAN relaxed it. A reconstruction may have been missed, and no other thickness was tried."], "caution": "Some of these results are doubtful; see the notes after them.", "structure": {"cell": {"a": 5.097, "c": 13.752}, "sites": [["Ti", "12c", 0, 0, 0.1559], ["O", "18e", 0.3145, 0, 0.25]], "relaxed_in": "r²SCAN", "starting_structure": "a measured one from the Crystallography Open Database", "slab": {"atoms": 30, "thickness_A": 11.1, "surface_cell": {"a": 5.1, "b": 5.45, "gamma": 90.0}}}, "values": {"surface_energy_J_per_m2": 1.26, "work_function_eV": 2.93, "tensile_surface_stress_averaged_over_directions_N_per_m": 0.5, "outer_atoms_move_out_from_slab_middle_A": {"O": -0.03}}, "measured": ["Measured on Ti2O3 (R-3c): work function 3.9 eV (single crystal, (10-12) face, UHV cleaved)."], "ground_state": {"method": "r²SCAN", "program": "dft", "energy_above_hull_meV_per_atom": 0, "magnetic_order": "none"}, "notes_on_the_results": {"notes": ["In r²SCAN+U (U = 1.4 eV on Ti) the crystal has a gap of 0.86 eV. Here it's relaxed and cut without the U, since our slabs can't be started from the orbitals that it fills with one. The slab's d or f electrons may still have settled in other orbitals than the crystal's, which isn't checked directly."]}, "run_times": {"this_property": ["The learned potential PET-OMat, first guess at the structure, which DFT may not use (10 atoms): 10 s on 4 vCPUs (AMD EPYC).", "The learned potential PET-OMat, screening and relaxations of candidate slabs, 3 runs (at most 112 atoms): from 37 s (1 face) to 3.8 min (13 faces) on 16 vCPUs (AMD EPYC), summing to 5.5 min.", "r²SCAN relaxation in a fixed cell, 3 runs (30 atoms, cell with vacuum): from 80 s (64 k-points, 5 steps) to 4.0 min (56 k-points, 8 steps) on 16 vCPUs (Intel Xeon), summing to 6.8 min.", "r²SCAN single point, 6 runs: from 13 s (10 atoms, 1,815 k-points) to 52 s (30 atoms, 110 k-points, cell with vacuum) on 16 vCPUs, summing to 3.1 min.", "Together these used 4.1 vCPU-hours.", "These runs were for 3 cuts of its faces together."]}}